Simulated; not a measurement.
{"formula": "K3NaMg2F9", "space_group": "P-3m1", "property": "band gap", "method": {"name": "HSE06, without phonons or spin–orbit coupling", "program": "dft", "known_error": "In our tests HSE06 and r²SCAN disagreed on which magnets are half-metals, as on Co₂MnSi and Co₂FeSi, and we have no test of one spin's gap against measurement."}, "notes": ["HSE06 exaggerates a metal's splitting of the spins, and can make a half-metal of one that really has no such gap, or no moments.", "The calculation keeps the crystal's symmetry, so it could miss a gap that needs orbitals or charges to order, or atoms to pair.", "The remaining notes are on the crystal's structure and ground state.", "r²SCAN can give a metal moments that are too large, or that the real one lacks, and can choose the wrong order."], "caution": "The crystal's structure or ground state is in some doubt; see the notes after the results.", "structure": {"cell": {"a": 5.735, "c": 7.192}, "sites": [["K", "1a", 0, 0, 0], ["K", "2d", "1/3", "2/3", 0.344], ["Na", "1b", 0, 0, 0.5], ["Mg", "2d", "1/3", "2/3", 0.8479], ["F", "3e", 0.5, 0, 0], ["F", "6i", 0.176, 0.824, 0.6838]], "relaxed_in": "r²SCAN", "starting_structure": "a calculated one from the Alexandria database"}, "values": {"band_gap_eV": 0.0, "gap_of_one_spin_eV": 9.59, "sizes_of_the_largest_moments_within_atomic_spheres_μB": {"F": 0.16}}, "ground_state": {"method": "r²SCAN", "program": "dft", "energy_above_hull_meV_per_atom": 43, "band_gap_eV": 0.0, "magnetic_order": "ferromagnetic", "kind_of_order_is_decided_in_this_method": false}, "notes_on_the_results": {"notes": ["It is a half-metal in HSE06: the majority spin has a gap of 9.59 eV, with the Fermi level about 0.6 eV above the gap's lower edge.", "In r²SCAN it is a half-metal too.", "The remaining notes are on the crystal's structure and ground state.", "The magnetic order is undecided, since a rougher run with opposed spins, which are slight within the atomic spheres, ended near or below parallel spins and wasn't followed up.", "The ground state's Fermi level lies about 0.1 eV below a gap of about 8.0 eV, with 1 hole between them for every 15 atoms. The crystal's carriers and moments are those of holes in its anions' p bands. A functional without exact exchange spreads such holes too far, and so can a hybrid on the same symmetric structure. A real crystal would probably trap them, on single anions or in bonds between two, and not be a magnetic metal."]}, "run_times": {"this_property": ["HSE06 single point with band energies (15 atoms, 100 k-points, bands at 5 k-points, spin-polarised): 64 s on 16 vCPUs (Intel Xeon)."]}}